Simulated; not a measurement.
{"formula": "K3Ba2NpSe6", "space_group": "C2/m", "property": "Mössbauer parameters", "of": {"nucleus": "237Np"}, "method": {"name": "r²SCAN+rVV10", "program": "dft", "known_error": "In our tests its isomer shifts missed 6 measured ones by 6 mm/s on average, of a range of 92."}, "notes": ["The parameters are for atoms at rest. They are calculated with harder PAW data than usual. Velocities are for the γ ray of 59.54 keV. The coupling is eQVzz, for the ground level's tabulated quadrupole moment Q of +3886 mb (Stone, IAEA, INDC(NDS)-0833, 2021).", "The isomer shift is against NpAl₂, from the density at the nucleus by a straight line that is fitted to the measured shifts of 6 sites. So few sites, of which only one is in a metal, make the known error itself unsure. The one of Np(VI) was missed by 16 mm/s when it was left out of the fit. We haven't compared this nucleus's calculated couplings with measured ones.", "Spin–orbit coupling is left out, which can move the gradients at and beside Np. In our tests it moved some heavy elements' by next to nothing, and Bi's in Bi₂Se₃ by over half.", "The gradients are those of the magnetic state, whose order, uneven filling of the orbitals or slight distortion can give a site a gradient or an asymmetry that the structure's symmetry forbids.", "The remaining notes are on the crystal's structure and ground state.", "A partly filled 5f shell has several states in r²SCAN, and a calculation can end in one that is up to 0.1 eV per atom above the lowest, with another gap and another ranking of the magnetic orders.", "The ground state's moments on neptunium are the spins alone, without the orbital moments that spin–orbit coupling brings. The real moments on neptunium, and their order, may be quite different, or they may vanish.", "r²SCAN puts the filled 5f levels of neptunium too high and the empty ones too low, so the real gap may be much wider than r²SCAN's.", "With spin–orbit coupling a gap in r²SCAN+rVV10 is usually too narrow, so it needn't be nearer the real one than the gap without.", "r²SCAN+rVV10 can choose the wrong magnetic order, or give one to a crystal that really has none."], "caution": "The crystal's structure or ground state is in some doubt; see the notes after the results.", "structure": {"cell": {"a": 7.847, "b": 13.568, "c": 7.95, "beta": 109.48}, "sites": [["K", "2a", 0, 0, 0], ["K", "4g", 0, 0.3273, 0], ["Ba", "4h", 0, 0.1665, 0.5], ["Np", "2d", 0, 0.5, 0.5], ["Se", "4i", 0.2864, 0, 0.7159], ["Se", "8j", 0.2188, 0.3543, 0.7189]], "relaxed_in": "r²SCAN+rVV10", "starting_structure": "a calculated one from the Alexandria database"}, "values": {"sites": {"Np": {"isomer_shift_mm_per_s": -12, "quadrupole_coupling_mm_per_s": null}}}, "ground_state": {"method": "r²SCAN+rVV10", "program": "dft", "energy_above_hull_meV_per_atom": 42, "magnetic_order": "antiferromagnetic"}, "notes_on_the_results": {"notes": ["At Np the calculation gives a quadrupole coupling eQVzz of +6.57 mm/s, from Vzz = +3.36 at 54° to its shortest bond (to Se) and η = 0.14, with Vzz in 10²¹ V/m².", "No quadrupole coupling is given as a value, since the f shell may be partly filled, and this calculation can't be relied on for which of its orbitals are filled.", "No hyperfine field is given, since at Np it usually comes mostly from the 5f electrons' orbital moment, which needs spin–orbit coupling.", "The remaining notes are on the crystal's structure and ground state.", "The ground state's band edges weren't searched for again with spin–orbit coupling, so its gap with that may be too wide."]}, "run_times": {"this_property": ["r²SCAN+rVV10 single point with electric field gradients (24 atoms, 48 k-points, spin-polarised, 800 eV cutoff): 16 min on 16 vCPUs (Intel Xeon)."]}}